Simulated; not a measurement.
{"formula": "Zn4SeS3", "space_group": "R3m", "property": "point defect", "of": {"defect": "N on Se's site"}, "method": {"name": "r²SCAN supercell at one k-point, searched from several starting structures in PBEsol, corrected for its size, and set against HSE06's band edges", "program": "VASP 6.6.1, with our DFT code for the band edges and the permittivity, and pydefect 0.10.1 for the correction", "known_error": "Twenty-four acceptors' levels were 0.26 eV from measured ones on average, and mostly too deep; formation energies were 0.5 eV off for Schottky and Frenkel pairs, nearly all in halides, and a like calculation of neutral oxygen vacancies was 0.8 eV off."}, "notes": ["Charges from +1 to −1 were calculated, in a supercell of 56 atoms whose images lie 10.2 Å apart. There, at one mean-value k-point, away from Γ, VASP relaxed six defect structures with PBEsol, and then, with r²SCAN, the best at each charge that the defect held. A relaxation stops, often at its first step in the second functional, once it is predicted to gain under 4 meV more in the first or 8 meV in the second, and that gain is counted. One that runs out of steps may have up to 50 meV left. The size correction (after Kumagai and Oba) uses a static permittivity of 8.8.", "The remaining notes are on the crystal's structure and ground state.", "The gap in r²SCAN is typically 20 to 30% too narrow, by our tests."], "caution": "Some of these results are doubtful; see the notes after them.", "structure": {"cell": {"a": 3.859, "c": 37.837}, "sites": [["Zn", "3a", 0, 0, 0], ["Zn", "3a", 0, 0, 0.2445], ["Zn", "3a", 0, 0, 0.4963], ["Zn", "3a", 0, 0, 0.748], ["Se", "3a", 0, 0, 0.3092], ["S", "3a", 0, 0, 0.0615], ["S", "3a", 0, 0, 0.558], ["S", "3a", 0, 0, 0.8097]], "relaxed_in": "r²SCAN", "starting_structure": "a calculated one from the Alexandria database"}, "values": {"host_band_gap_eV": 2.72, "stable_charges": [0, -1], "transition_levels": [{"charges": "0/-1", "above_valence_band_eV": 0.13, "below_conduction_band_eV": 2.59, "kind": "shallow acceptor"}], "formation_energy_with_fermi_level_at_valence_band_top_eV": {"0": 2.42, "-1": 2.55}, "formation_energy_with_fermi_level_in_mid_gap_eV": 1.19, "growth_for_these_energies": {"favours_the_defect": "most", "chemical_potentials_from_elements_at_0_K_eV": {"N": -1.03, "Se": -1.7}, "in_equilibrium_with": ["the phases into which the crystal would decompose, in its place", "N₂ gas at 1000 K and 1 bar", "elemental Zn", "solid ZnS from the Materials Project"]}}, "ground_state": {"method": "r²SCAN", "program": "our DFT code", "energy_above_hull_meV_per_atom": 10, "magnetic_order": "none"}, "notes_on_the_results": {"notes": ["Aligned by the mean electrostatic potential, HSE06's valence-band top lies 0.37 eV below r²SCAN's, and its conduction-band bottom 0.20 eV above r²SCAN's, whose gap is 2.14 eV with the supercell's settings. Unless it is said below, a deep level stays put while those edges move, so its depth changes by that edge's shift.", "The level (0/−1) is shallow: no deeper state of its hole was found by a search that began in PBEsol, and a hydrogen-like model with a calculated band mass of 0.75 free-electron masses binds it by roughly 0.13 eV.", "At a charge of −1, it has 4 Zn at 1.95 Å, where Se had 4 Zn at 2.41 to 2.45 Å.", "These energies put the crystal 10 meV per atom above its competing phases of other formulas, which is within the functional's error, so it is taken as level with them, which narrows the chemical potentials' range or fixes them.", "With the Fermi level at the valence-band top, the formation energy is 3.18 eV at a charge of +1. By these runs that charge is never stable, and in a larger cell the defect may not keep it.", "N₂ is taken as no richer than at 1000 K and 1 bar, and all else is at 0 K. With the Fermi level less than 0.17 eV below the conduction-band bottom its energy is below zero, so it would form until it had pushed the Fermi level back.", "Only the nearest neighbours are listed, so longer bonds may be left out. HSE06 often makes so wide a gap too narrow, by a few tenths of an eV or, in the widest, by over 2 eV, so levels may lie further from one edge or both than is given, and one just inside the true gap may be missed. The edges' error also passes into the formation energies of charged states, and of those with a shallow or localised carrier."]}, "run_times": {"this_property": ["Our DFT code, r²SCAN single point (8 atoms, 100 k-points): 6 s on 4 vCPUs (AMD EPYC).", "Our DFT code, HSE06 single point (8 atoms, 100 k-points): 10 min on 16 vCPUs (AMD EPYC).", "Our DFT code, r²SCAN single point with band energies (8 atoms, 128 k-points, bands at 4 k-points): 7 s on 4 vCPUs (Intel Xeon 6975P-C).", "Our DFT code, r²SCAN DFPT Γ-point phonons, permittivity and Born charges with their ground state (8 atoms, 98 k-points, 392-point k-mesh for the density and further k-points of its own for the field's response): 34 s on 16 vCPUs (AMD EPYC).", "pydefect, finite-size charge corrections, 6 runs: 3 to 4 s each on 4 vCPUs (AMD EPYC), summing to 20 s.", "Its runs, timed or not, include those on the perfect crystal, and any on an element, but not those behind its hull of competing phases."]}}